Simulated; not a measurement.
{"formula": "Sc2CuAs", "space_group": "P2_1/m", "property": "plasma frequency and Fermi velocity", "method": {"name": "r²SCAN", "program": "The DFT code and BoltzTraP2 26.3.1", "known_error": "In our tests on 28 metals, its plasma frequencies missed the measured ones by 13% in the median and were mostly too high, most of all in the magnets Fe and FeSn, at 1.7 and 2.6 times the measured."}, "notes": ["BoltzTraP2 interpolated the bands from 390 irreducible k-points. The sums over the Fermi surface are at 300 K, without spin–orbit coupling. The plasma frequency is Drude's, unscreened. All electrons are taken to have one mean free path λ, which isn't calculated. Correlations that make electrons heavier are left out."], "values": {"plasma_frequency_eV": 2.93, "rms_fermi_velocity_1e5_m_per_s": 2.85, "resistivity_times_mean_free_path_1e-16_ohm_m2": 17.7, "lowest_plasma_frequency_eV": 2.35, "highest_plasma_frequency_eV": 3.26, "resistivity_times_mean_free_path_along_best_axis_1e-16_ohm_m2": 14.0, "resistivity_times_mean_free_path_along_worst_axis_1e-16_ohm_m2": 24.8}, "structure": {"cell": {"a": 5.341, "b": 3.776, "c": 7.656, "beta": 108.59}, "sites": [["Sc", "2e", 0.202, 0.25, 0.4258], ["Sc", "2e", 0.7178, 0.25, 0.9332], ["Cu", "2e", 0.1314, 0.25, 0.7908], ["As", "2e", 0.6277, 0.25, 0.292]], "relaxed_in": "r²SCAN", "starting_structure": "a calculated one from the Alexandria database"}, "ground_state": {"method": "r²SCAN", "program": "dft", "energy_above_hull_meV_per_atom": 90, "magnetic_order": "none"}, "notes_on_the_results": {"notes": ["The plasma frequency is 3.26 eV along b, 3.09 at 16° from [101] and 2.35 at 5° from [10−1], with a root mean square of 2.93. On their own k-mesh, these sums have 0.74 states per eV and atom at the Fermi level.", "The resistivity times λ is 14.0 × 10⁻¹⁶ Ω m² along b, 17.4 at 20° from [101] and 24.8 along [10−1], with a harmonic mean of 17.7."]}, "run_times": {"this_property": ["r²SCAN single point with band energies, 3 runs (8 atoms, 288 k-points): from 10 s (bands at 144 k-points) to 17 s (bands at 320 k-points) on 16 vCPUs (AMD EPYC), summing to 40 s.", "BoltzTraP2, band interpolation and Boltzmann transport, 2 runs (8 atoms, 6 bands): 2 s (144 irreducible k-points) and 3 s (390 irreducible k-points) on 4 vCPUs (AMD EPYC).", "Together these used 11 vCPU-minutes."]}}